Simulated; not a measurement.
{"material": "amorphous Ta₀.₇B₀.₃O₂.₂ on 4H-SiC", "family": "amorphous insulators on GaN and silicon carbide", "design": {"channel": "4H-SiC", "host": "Ta", "guest": "B", "share": 0.3, "nitrogen": 0}, "what": "one cell of amorphous Ta₀.₇B₀.₃O₂.₂", "formula": "Ta21B9O66", "method": "Quenched from the melt with the learned potential PET-MAD, which also gave the vibrations, and relaxed with its cell in r²SCAN (our DFT code). The gap with vibrations is from one snapshot, so its difference from the gap at rest is noisy. A gap is at Γ. It passes over one filled level for every 20 anions, and up to as many empty ones that are spread over fewer than ten atoms. The optical permittivity is from r²SCAN in VASP.", "check_against_measurements": {"summary": "Barriers for holes were compared with 18 photoemission values from three groups, mostly of simple oxides on GaN. A change of insulator within one group's values was 0.63 eV off, against 1.03 eV for predicting no change, but among the metal oxides alone it was hardly better than predicting no change. Barriers for electrons failed the same check (1.6 eV off, no better than no change), and oxynitrides, the interface's own dipole and the other properties are unchecked.", "properties": {"barrier for holes": {"bar": "missed, with an error in a change of 0.63 eV, where 0.5 was allowed and predicting no change gives 1.03", "least_change_taken_as_resolved": "0.65 eV"}}, "failed": {"barrier for electrons": "an error in a change of 1.63 eV, against a bar of 0.50 and 1.60 for predicting no change"}}, "known_limit": "Against 12 measured cases on GaN and SiC, ten of this method's conduction edges were within about 0.8 eV, as often high as low. MgO's was about 3 eV too low, and that of an oxide of Al and Ti 1.5 eV too high. So a change in the barrier for electrons between insulators was no better than predicting none.", "caveats": ["By our own rule, a cell is partly crystallised if its cations' strongest Bragg peak is over half a perfect crystal's. Glassy ones have 0.15 to 0.4 of it, and some lie between.", "The hybrid's gaps of these glasses can miss those of real films by about 2 eV either way. Silica's is 9.9 eV against a measured 8.9 (Afanas'ev and Stesmans, 2000), and MgO's barriers on GaN are 2.3 eV for holes and 0.1 for electrons, against a measured 1.2 and 2.8 (Supardan and colleagues, 2019)."], "quench_ps": 14.1, "partly_crystallised": false, "density_g_cm3": 5.786, "optical_permittivity_zz": 3.527, "gap_ev": {"r2scan": 4.137, "hse06": 5.222, "dielectric_dependent_pbe0": 6.311, "dielectric_dependent_pbe0_with_vibrations": 6.133}, "cations": {"B": {"anions_around": 2.889, "median_bond_angstrom": 1.368}, "Ta": {"anions_around": 5.429, "median_bond_angstrom": 1.943}}, "largest_force_left_ev_angstrom": 0.158, "structure_from_learned_potential": {"lattice_angstrom": [[11.336, 0.0, 0.0], [0.0, 11.336, 0.0], [0.0, 0.0, 11.336]], "sites_fractional": [["O", 0.1706, 0.0121, 0.4908], ["O", 0.4047, 0.8028, 0.0881], ["B", 0.2448, 0.1088, 0.9379], ["B", 0.2773, 0.5216, 0.879], ["O", 0.4177, 0.1566, 0.5545], ["O", 0.4551, 0.8419, 0.3776], ["O", 0.725, 0.8903, 0.8447], ["O", 0.2016, 0.6532, 0.6516], ["Ta", 0.2231, 0.0934, 0.3439], ["B", 0.511, 0.7922, 0.7815], ["O", 0.7973, 0.0618, 0.1904], ["Ta", 0.9525, 0.9884, 0.215], ["O", 0.9442, 0.0208, 0.6035], ["B", 0.7491, 0.251, 0.5854], ["O", 0.2752, 0.03, 0.7101], ["O", 0.3241, 0.6747, 0.3442], ["Ta", 0.3683, 0.5096, 0.3408], ["O", 0.9213, 0.8323, 0.1969], ["O", 0.0333, 0.5567, 0.436], ["O", 0.7843, 0.775, 0.0345], ["Ta", 0.3439, 0.301, 0.5268], ["O", 0.9898, 0.061, 0.0708], ["O", 0.6551, 0.8611, 0.2566], ["Ta", 0.111, 0.0235, 0.64], ["Ta", 0.9725, 0.189, 0.9529], ["O", 0.2181, 0.2342, 0.4432], ["B", 0.0514, 0.2901, 0.7142], ["O", 0.8273, 0.6574, 0.3257], ["O", 0.5995, 0.5377, 0.6093], ["O", 0.6432, 0.0389, 0.4221], ["O", 0.9865, 0.2942, 0.8126], ["O", 0.8158, 0.4625, 0.1865], ["B", 0.63, 0.432, 0.6578], ["Ta", 0.8058, 0.0489, 0.5089], ["Ta", 0.8052, 0.7457, 0.8723], ["O", 0.5631, 0.8048, 0.6744], ["O", 0.0565, 0.3173, 0.0481], ["Ta", 0.1131, 0.3538, 0.1955], ["O", 0.6731, 0.4861, 0.3633], ["O", 0.2737, 0.0125, 0.009], ["Ta", 0.3929, 0.1445, 0.7315], ["Ta", 0.7117, 0.0519, 0.8026], ["Ta", 0.112, 0.7193, 0.7832], ["Ta", 0.6956, 0.1556, 0.1049], ["O", 0.5464, 0.095, 0.7539], ["O", 0.6799, 0.7772, 0.5033], ["O", 0.9927, 0.3526, 0.3087], ["O", 0.5931, 0.4589, 0.0214], ["O", 0.7485, 0.1622, 0.6666], ["O", 0.1875, 0.2069, 0.2218], ["O", 0.5058, 0.6389, 0.4182], ["O", 0.0471, 0.5343, 0.1852], ["O", 0.3452, 0.3103, 0.6947], ["O", 0.2508, 0.4416, 0.2474], ["Ta", 0.6735, 0.6071, 0.4745], ["B", 0.4284, 0.727, 0.3804], ["O", 0.0763, 0.3906, 0.6471], ["O", 0.3393, 0.1692, 0.8913], ["Ta", 0.5399, 0.9773, 0.3137], ["O", 0.6393, 0.2909, 0.1836], ["O", 0.1123, 0.993, 0.2703], ["O", 0.8162, 0.7263, 0.6997], ["O", 0.2232, 0.7721, 0.898], ["O", 0.5633, 0.0603, 0.1731], ["O", 0.7128, 0.9464, 0.6251], ["O", 0.6568, 0.6317, 0.1634], ["O", 0.3843, 0.4952, 0.8974], ["O", 0.3773, 0.0523, 0.3206], ["O", 0.0986, 0.1873, 0.6706], ["O", 0.1327, 0.133, 0.9096], ["O", 0.2624, 0.4715, 0.4983], ["O", 0.867, 0.0901, 0.8525], ["O", 0.4565, 0.884, 0.8395], ["O", 0.5936, 0.4095, 0.7712], ["O", 0.0963, 0.8681, 0.7142], ["Ta", 0.5634, 0.531, 0.8816], ["Ta", 0.7594, 0.7534, 0.1985], ["O", 0.1724, 0.5501, 0.8596], ["O", 0.8235, 0.5792, 0.5524], ["O", 0.6964, 0.3571, 0.5934], ["Ta", 0.9337, 0.5175, 0.2933], ["O", 0.5027, 0.6838, 0.8346], ["Ta", 0.12, 0.5292, 0.5703], ["Ta", 0.6456, 0.4597, 0.1912], ["O", 0.4498, 0.3813, 0.4292], ["B", 0.6541, 0.841, 0.6028], ["O", 0.9923, 0.6219, 0.6695], ["O", 0.4794, 0.493, 0.2251], ["O", 0.8306, 0.2348, 0.0342], ["O", 0.806, 0.217, 0.4834], ["B", 0.8759, 0.6424, 0.6396], ["O", 0.6536, 0.1066, 0.9492], ["O", 0.971, 0.7259, 0.8789], ["O", 0.7155, 0.6041, 0.8765], ["Ta", 0.343, 0.8681, 0.9637], ["O", 0.8913, 0.0019, 0.3801]]}, "structure_after_r2scan": {"lattice_angstrom": [[10.899, -0.13, -0.111], [-0.13, 11.592, -0.329], [-0.111, -0.329, 11.263]], "sites_fractional": [["O", 0.1528, 0.0018, 0.5066], ["O", 0.4307, 0.8842, 0.1205], ["B", 0.2308, 0.1101, 0.9017], ["B", 0.2794, 0.5211, 0.8753], ["O", 0.4683, 0.1996, 0.5729], ["O", 0.4583, 0.8181, 0.3577], ["O", 0.731, 0.8858, 0.8609], ["O", 0.2197, 0.6547, 0.6631], ["Ta", 0.2045, 0.0638, 0.3664], ["B", 0.5142, 0.7786, 0.7916], ["O", 0.8183, 0.1202, 0.2108], ["Ta", 0.9599, 0.0154, 0.2048], ["O", 0.9334, 0.0006, 0.6139], ["B", 0.7476, 0.2302, 0.5872], ["O", 0.2883, 0.0583, 0.6881], ["O", 0.3131, 0.6547, 0.3247], ["Ta", 0.3634, 0.4949, 0.3337], ["O", 0.8977, 0.8776, 0.1454], ["O", 0.0401, 0.5616, 0.4421], ["O", 0.7728, 0.7149, 0.0259], ["Ta", 0.3596, 0.3109, 0.5238], ["O", 0.9955, 0.0747, 0.0562], ["O", 0.6652, 0.88, 0.2247], ["Ta", 0.0948, 0.0328, 0.666], ["Ta", 0.9651, 0.1959, 0.9458], ["O", 0.2424, 0.218, 0.4443], ["B", 0.0477, 0.2982, 0.7087], ["O", 0.8833, 0.6919, 0.2943], ["O", 0.5884, 0.5061, 0.6255], ["O", 0.6293, 0.0074, 0.4212], ["O", 0.9986, 0.3015, 0.8181], ["O", 0.8212, 0.4982, 0.1647], ["B", 0.634, 0.4038, 0.666], ["Ta", 0.7907, 0.0287, 0.5025], ["Ta", 0.8107, 0.7449, 0.8667], ["O", 0.5668, 0.7697, 0.6826], ["O", 0.0802, 0.2919, 0.0566], ["Ta", 0.0923, 0.3254, 0.2178], ["O", 0.6899, 0.5025, 0.3642], ["O", 0.2769, 0.0278, 0.9754], ["Ta", 0.3956, 0.1747, 0.7331], ["Ta", 0.7011, 0.041, 0.8061], ["Ta", 0.129, 0.7309, 0.793], ["Ta", 0.6917, 0.1693, 0.1177], ["O", 0.5376, 0.1032, 0.7827], ["O", 0.6752, 0.7607, 0.5061], ["O", 0.9536, 0.3687, 0.3073], ["O", 0.6099, 0.5002, 0.0142], ["O", 0.7301, 0.1444, 0.6627], ["O", 0.0915, 0.1707, 0.2723], ["O", 0.4847, 0.6278, 0.4332], ["O", 0.0779, 0.5128, 0.1913], ["O", 0.3261, 0.3267, 0.6881], ["O", 0.2502, 0.3798, 0.2669], ["Ta", 0.6519, 0.5929, 0.4966], ["B", 0.4182, 0.7107, 0.371], ["O", 0.0684, 0.3983, 0.6481], ["O", 0.3078, 0.2005, 0.8823], ["Ta", 0.5262, 0.9583, 0.2895], ["O", 0.64, 0.3183, 0.1657], ["O", 0.1164, 0.9582, 0.2598], ["O", 0.8336, 0.7512, 0.6944], ["O", 0.2446, 0.7787, 0.9228], ["O", 0.5629, 0.0872, 0.1939], ["O", 0.6929, 0.9338, 0.6351], ["O", 0.639, 0.6528, 0.2089], ["O", 0.3878, 0.4851, 0.8846], ["O", 0.3639, 0.0298, 0.3311], ["O", 0.0751, 0.1955, 0.6505], ["O", 0.1151, 0.0934, 0.8505], ["O", 0.2661, 0.4689, 0.5001], ["O", 0.8614, 0.0926, 0.8405], ["O", 0.4722, 0.88, 0.8449], ["O", 0.5968, 0.3811, 0.7778], ["O", 0.1187, 0.8738, 0.7295], ["Ta", 0.5713, 0.5293, 0.8632], ["Ta", 0.7698, 0.7591, 0.1883], ["O", 0.174, 0.5608, 0.8642], ["O", 0.8174, 0.5867, 0.5607], ["O", 0.7122, 0.3422, 0.598], ["Ta", 0.9489, 0.5354, 0.2848], ["O", 0.4992, 0.6814, 0.8524], ["Ta", 0.1255, 0.5312, 0.5788], ["Ta", 0.6493, 0.4849, 0.1849], ["O", 0.4646, 0.3925, 0.4223], ["B", 0.6487, 0.8237, 0.6094], ["O", 0.0007, 0.6309, 0.6753], ["O", 0.4682, 0.4877, 0.2104], ["O", 0.8279, 0.2478, 0.0198], ["O", 0.8064, 0.1912, 0.4856], ["B", 0.8829, 0.6564, 0.6404], ["O", 0.6624, 0.0862, 0.9682], ["O", 0.9827, 0.7399, 0.8866], ["O", 0.7237, 0.5994, 0.8258], ["Ta", 0.3619, 0.8915, 0.9751], ["O", 0.8861, 0.9885, 0.3756]]}, "run_times": ["r²SCAN and HSE06 on the channel's crystal in our DFT code (8 atoms): 8 s on 16 vCPUs (Intel Xeon).", "melt, quench and vibrations of the glass with PET-MAD, 6 runs (96 atoms): 1,229 to 2,830 s each on 4 vCPUs (AMD EPYC, Intel Xeon).", "r²SCAN relaxation of the glass in our DFT code, 6 runs (96 atoms): 150 to 1,438 s each on 16 vCPUs (AMD EPYC, Intel Xeon).", "levels of the glass in our DFT code, once with HSE06 and twice with dielectric-dependent PBE0, 6 runs (96 atoms): 156 to 413 s each on 16 vCPUs (AMD EPYC, Intel Xeon).", "melt and quench of the insulator on the channel with PET-MAD, 10 runs (276 atoms): 571 to 1,566 s each on 16 vCPUs (AMD EPYC, Intel Xeon).", "r²SCAN relaxation of the stack in our DFT code, 10 runs (372 atoms): 154 to 785 s each on 16 vCPUs (AMD EPYC, Intel Xeon)."]}